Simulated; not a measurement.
{"formula": "Ca2ZnPN", "space_group": "P2_1/m", "property": "refractive index and optical absorption", "method": {"name": "r²SCAN by independent particles, moved to HSE06's gap, without excitons, local fields, phonons or spin–orbit coupling", "program": "dft", "known_error": "In our tests on 54 crystals with direct gaps over 1.2 eV, it missed the refractive index measured below the gap by 3% on average, while Abbe numbers were about a quarter too high, and absorption near the edge was often only half the measured."}, "notes": ["The onsets share the error of HSE06's gap. In our tests on 150 semiconductors to which it gave 1 to 4 eV, HSE06 missed the measured gap by 0.3 eV on average, and was up to about 1 eV too narrow in ionic ones.", "Coordinates of k are in the reciprocal axes of the conventional cell.", "The remaining notes are on the crystal's structure and ground state.", "The gap in r²SCAN is typically 20 to 30% too narrow, by our tests."], "values": {"refractive_index_at_long_wavelengths": 2.65, "electronic_permittivity": 7.01, "refractive_index_at_589_nm": 2.95, "refractive_index_at_589_nm_by_polarisation": {"at 4° from c": 2.75, "nearly perpendicular to the bc plane": 2.98, "along b": 3.11}, "birefringence_at_long_wavelengths": 0.232, "birefringence_at_589_nm": 0.354, "abbe_number": null, "onset_of_direct_absorption_at_1_per_μm_eV": 2.42, "onset_above_band_gap_eV": 0.73, "onset_of_direct_absorption_at_10_per_μm_eV": 3.04, "direct_absorption_at_589_nm_per_μm": 0, "efficiency_of_an_ideal_solar_cell_0.5_μm_thick_by_direct_absorption_percent": 9.6}, "structure": {"cell": {"a": 6.582, "b": 3.768, "c": 7.902, "beta": 107.37}, "sites": [["Ca", "2e", 0.1739, 0.25, 0.3755], ["Ca", "2e", 0.194, 0.25, 0.9657], ["Zn", "2e", 0.5264, 0.25, 0.7457], ["P", "2e", 0.6902, 0.25, 0.3029], ["N", "2e", 0.8301, 0.25, 0.8271]], "relaxed_in": "r²SCAN", "starting_structure": "a calculated one from the Alexandria database"}, "ground_state": {"method": "r²SCAN", "program": "dft", "energy_above_hull_meV_per_atom": 16, "magnetic_order": "none"}, "notes_on_the_results": {"notes": ["Every transition is moved up by 0.50 eV, which makes the least direct gap 2.14 eV, as in HSE06. The band gap in HSE06 is 1.69 eV, and without phonons nothing is absorbed between the two.", "The transition across r²SCAN's least direct gap, at a point near k = (0.04, 0, −0.13), is forbidden or nearly so: its Kane energy 2|p|²/m is under 0.01 eV. The first transition at that point whose mean Kane energy is 1 eV or more lies 0.35 eV higher.", "Some polarisation reaches 1 per μm at 2.29 eV, and at 3.01 eV all of them do, a spread of 0.73 eV. The first polarisation lies along b and the last at 25° from c, 90° apart.", "Up to 9 eV, the mean ε₂, smoothed, has peaks of 10 at 3.7 eV, 11 at 4.2 eV and 8.1 at 5.5 eV.", "The mean index rises by 0.3131 from 656 to 486 nm, for an Abbe number of 6.2, which doesn't count, since the crystal absorbs at or near those wavelengths.", "Sunlight (AM1.5G) offers 22.7 mA/cm² above the band gap of 1.69 eV, of which a film 500 nm thick on a mirror, with no reflection at its front, absorbs 7.7 by direct transitions. With only the radiative loss of a perfect absorber with that gap, a film's efficiency would be 9.6%. With so indirect a gap a real film also absorbs with a phonon's help, as silicon does, and could be far more efficient."]}, "run_times": {"this_property": ["HSE06 single point with band energies (10 atoms, 80 k-points, bands at 8 k-points): 31 s on 16 vCPUs (AMD EPYC).", "r²SCAN single point with independent-particle optics, 2 runs (10 atoms, 96 k-points): 17 s (1 k-point for the optics, 37 empty bands) and 4.9 min (58 empty bands) on 4 vCPUs (AMD EPYC).", "Together these used 29 vCPU-minutes."]}}